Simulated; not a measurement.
{"formula": "TlSnS3", "space_group": "P-1", "property": "relaxed structure and formation energy", "method": {"name": "r²SCAN+rVV10", "program": "our DFT code"}, "notes": ["The values with spin–orbit coupling rest on a further run, with no atom moved. All the others leave it out. In our tests on six compounds, our DFT code and VASP differed by 0.01 eV per atom on average in the coupling's effect on the formation energy.", "The hull is built from a list of measured and predicted phases of these elements, in the same method. Most of those were relaxed by a learned potential and then loosely by DFT, which in a few left the potential's cell as it was.", "Without spin–orbit coupling, which lowers free atoms of Tl, Pb, Bi and Po, the cohesive energy is too high.", "A label such as S1 counts that element's sites, in the structure's order.", "The formation energy is relative to hcp Tl, grey Sn and orthorhombic S₈.", "Our list of phases has no other structure of this formula, so none was compared.", "The gap in r²SCAN+rVV10 is typically 20 to 30% too narrow, by our tests."], "structure": {"cell": {"a": 6.608, "b": 6.258, "c": 7.993, "alpha": 115.37, "beta": 95.74, "gamma": 113.25}, "sites": [["Tl", "2i", 0.101, 0.1679, 0.3563], ["Sn", "2i", 0.3065, 0.613, 0.0809], ["S", "2i", 0.0304, 0.4775, 0.7807], ["S", "2i", 0.3513, 0.231, 0.0454], ["S", "2i", 0.4304, -0.0421, 0.6006]], "relaxed_in": "r²SCAN+rVV10", "before_relaxation": {"source": "a calculated one, made by putting other elements into a structure from the Materials Project or the Crystallography Open Database and relaxing it with the learned potential PET-OMat", "space_group": "P-1", "cell": {"a": 6.767, "b": 7.138, "c": 7.648, "alpha": 114.35, "beta": 98.87, "gamma": 111.22}, "sites": [["Tl", "2i", 0.0768, 0.1535, 0.3406], ["Sn", "2i", 0.2981, 0.5899, 0.0777], ["S", "2i", 0.0157, 0.4969, 0.7697], ["S", "2i", 0.3725, 0.2746, 0.0602], ["S", "2i", 0.4385, 0.0115, 0.6194]]}}, "values": {"formation_energy_eV_per_atom": -0.438, "energy_above_hull_meV_per_atom": 30, "cohesive_energy_eV_per_atom": 3.45, "band_gap_eV": 1.38, "gap_is_direct": false, "least_direct_gap_eV": 1.69, "density_g_per_cm3": 5.36, "volume_Å3_per_atom": 25.96, "magnetic_order": "none", "formation_energy_with_spin_orbit_eV_per_atom": -0.402, "band_gap_with_spin_orbit_eV": 1.36, "least_direct_gap_with_spin_orbit_eV": 1.66, "dimensions_of_bonding": 3, "is_polar": false, "nearest_neighbours_Å": {"S–S": 2.09, "Sn–S": 2.42, "Tl–S": 3.2}, "neighbours": {"Tl": "8 S at 3.20 to 3.73 Å and 1 Tl at 3.74 Å [1 more S at 3.92 Å]", "Sn": "5 S at 2.42 to 2.58 Å", "S1": "2 Sn at 2.44 and 2.56 Å (92° apart) and 3 Tl (1 at 3.21, 1 at 3.30 and 1 at 3.39 Å)", "S2": "2 Sn at 2.42 and 2.58 Å (88° apart) and 2 Tl at 3.20 and 3.29 Å", "S3": "1 S at 2.09 Å, 1 Sn at 2.51 Å (S–S–Sn 102°) and 3 Tl (1 at 3.37, 1 at 3.50 and 1 at 3.73 Å)"}, "shortest_distances_of_other_pairs_Å": {"Sn–Sn": 3.49}, "lowest_mixture_of_other_formulas": [{"formula": "Tl2SnS3", "space_group": "Pnma", "share_of_atoms": 0.6, "formation_energy_eV_per_atom": -0.519, "structure_is_from": "our own calculations"}, {"formula": "SnS2", "space_group": "P-3m1", "share_of_atoms": 0.3, "formation_energy_eV_per_atom": -0.521, "structure_is_from": "the Materials Project"}, {"formula": "S", "share_of_atoms": 0.1}], "energy_above_that_mixture_meV_per_atom": 30}, "notes_on_the_results": {"notes": ["DFT reaches this structure both by itself and after a learned potential has taken the relaxation's first steps. No distortion of lower symmetry was looked for, except any that an order of spins or orbitals brings, so the crystal may be unstable against one.", "Through its 8 S, Tl shares a face with 1 Tl, edges with 3 Tl and 4 Sn, and corners with 4 Tl and 5 Sn. Through its 5 S, Sn shares edges with 4 Tl and 2 Sn, and corners with 5 Tl.", "The Tl₂SnS₃ in the mixture lies 18 meV per atom below a measured form, which is in space group C2/m (COD 1540278).", "No moments survive from a start with parallel spins.", "The band gap is indirect, from a point near k = (0.26, −0.62, 0.1) to a point near k = (0.01, 0.37, −0.34). The least direct gap lies at a point near k = (0.02, −0.33, 0.22). Here k is in the reciprocal axes of the conventional cell."], "on_the_method": {"known_error": "On compounds with a large volume per atom in our tests, it missed measured formation enthalpies by 0.06 eV per atom and volumes by 1.7% on average. Its competing phases and elements may have used any of our builds. Put on one zero, their energies agreed within 0.13 meV per atom in nine of ten, but about one magnetic run in fifty ended in another state."}}, "run_times": {"relaxation_and_ground_state": ["The learned potential PET-MAD, first guess at the structure, which DFT may not use (10 atoms): 13 s on 4 vCPUs (AMD EPYC).", "Our DFT code, r²SCAN+rVV10 single point, 2 runs (10 atoms, 36 k-points): 9 s and 22 s (spin-polarised) on 4 vCPUs (Intel Xeon).", "Our DFT code, r²SCAN+rVV10 single point (10 atoms, 36 k-points, spin-polarised): 7 s on 16 vCPUs (Intel Xeon).", "Our DFT code, r²SCAN+rVV10 relaxation, 5 runs (10 atoms): from 6 s (36 k-points, 4 steps) to 42 s (36 k-points, 11 steps) on 16 vCPUs (Intel Xeon), summing to 1.8 min.", "Our DFT code, r²SCAN+rVV10 single point with band energies, 3 runs (10 atoms, 48 k-points): from 8 s (bands at 45 k-points) to 15 s (bands at 104 k-points) on 16 vCPUs (Intel Xeon), summing to 32 s.", "Our DFT code, r²SCAN+rVV10+SOC single point with band energies (10 atoms, 36 k-points, bands at 16 k-points): 22 s on 16 vCPUs (Intel Xeon).", "Together these used 47 vCPU-minutes."]}}